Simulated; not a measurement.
{"formula": "SrNbAsO6", "space_group": "P312", "property": "electronic permittivity and Born charges", "method": {"name": "HSE06 perturbation theory, with the ions held, on the structure from r²SCAN", "program": "dft", "known_error": "In our tests of HSE06 on 19 crystals without moments, the electronic permittivity was typically 2% from the measured one, and at worst 35% too low."}, "notes": ["The indices and the reflectance, at normal incidence, hold well below the gap and above the vibrations, and the polarisability is by Clausius and Mossotti's relation. A single permittivity is a mean over directions, and the single index and the reflectance follow from the mean electronic permittivity. The principal indices are listed lowest first, and the birefringence is their spread.", "Tensors have x along a and y in the plane of a and b, and a Born tensor is that of the atom at its site's listed position, with a row for each direction of the field.", "The structure's stability wasn't tested in HSE06.", "The remaining notes are on the crystal's structure and ground state.", "The gap in r²SCAN is typically 20 to 30% too narrow, by our tests."], "structure": {"cell": {"a": 5.134, "c": 5.333}, "sites": [["Sr", "1a", 0, 0, 0], ["Nb", "1d", "1/3", "2/3", 0.5], ["As", "1f", "2/3", "1/3", 0.5], ["O", "6l", 0.3944, 0.0215, 0.3022]], "relaxed_in": "r²SCAN", "starting_structure": "a calculated one from the Alexandria database"}, "values": {"electronic_permittivity": 3.6, "refractive_index": 1.9, "principal_refractive_indices": [1.701, 1.987, 1.987], "birefringence": 0.285, "reflectance_below_the_gap": 0.096, "electronic_polarisability_Å3_per_formula_unit": 13.5, "electronic_permittivity_tensor": [[3.95, 0, 0], [0, 3.95, 0], [0, 0, 2.9]], "born_charges_e": [{"site": "Sr", "mean": 2.7, "tensor": [[2.43, 0, 0], [0, 2.43, 0], [0, 0, 3.26]]}, {"site": "Nb", "mean": 5.66, "tensor": [[6.71, 0, 0], [0, 6.71, 0], [0, 0, 3.58]]}, {"site": "As", "mean": 4.57, "tensor": [[5.66, 0, 0], [0, 5.66, 0], [0, 0, 2.39]]}, {"site": "O", "mean": -2.16, "tensor": [[-1.6, 0.37, -0.45], [0.24, -3.33, 0.31], [-0.5, 0.23, -1.54]]}]}, "ground_state": {"method": "r²SCAN", "program": "dft", "energy_above_hull_meV_per_atom": 71, "magnetic_order": "none"}, "run_times": {"this_property": ["HSE06 single point (9 atoms, 4×4×4 k-mesh): 15 s on 16 vCPUs (Intel Xeon).", "HSE06 DFPT permittivity and Born charges with their ground state (9 atoms, 4×4×4 k-mesh, further k-points of its own for the field's response): 63 s on 16 vCPUs (Intel Xeon).", "Together these used 21 vCPU-minutes."]}}